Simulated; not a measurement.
{"formula": "Th2PaS3", "space_group": "P-3m1", "property": "relaxed structure and formation energy", "method": {"name": "r²SCAN", "program": "dft", "known_error": "On compounds of Pa to Cm in our tests, with or without rVV10, it missed over 50 measured formation enthalpies by 0.07 to 0.08 eV per atom and 147 volumes by 2.2% on average. Its competing phases and elements may have used any of our builds. Put on one zero, their energies agreed within 0.13 meV per atom in nine of ten, but about one magnetic run in fifty ended in another state."}, "notes": ["A learned potential took the relaxation's first steps, and DFT finished it. No distortion of lower symmetry was looked for, except any that an order of spins or orbitals brings, so the crystal may be unstable against one.", "The values with spin–orbit coupling rest on a further run, with no atom moved. All the others leave it out. With Pa to Cm we haven't tested the coupling's effect on the formation energy against measurement, and it can differ much between functionals and between programs.", "The hull is built from a list of measured and predicted phases of these elements, in the same method. Most of those were relaxed by a learned potential and then loosely by DFT, which in a few left the potential's cell as it was.", "In our tests the cohesive energies of Th to Cm missed by up to 1 eV per atom.", "The states at the Fermi level are averaged over about 0.1 eV.", "A label such as S1 counts that element's sites, in the structure's order.", "The formation energy is relative to fcc Th, tetragonal Pa and orthorhombic S₈.", "Our list of phases has no other structure of this formula, so none was compared.", "Few compounds of Pa have been made, so a missing competing phase is likelier than usual.", "Thorium and protactinium have no stable isotopes, so this crystal is radioactive.", "DFT can miss strong correlation in the 5f bands of protactinium, so the real states at the Fermi level may be quite different."], "values": {"formation_energy_eV_per_atom": -1.933, "energy_above_hull_meV_per_atom": 6, "cohesive_energy_eV_per_atom": 6.45, "band_gap_eV": 0.0, "states_at_fermi_level_per_eV_per_atom": 0.93, "unenhanced_sommerfeld_coefficient_mJ_per_K2_per_mol_of_atoms": 2.2, "density_g_per_cm3": 9.7, "volume_Å3_per_atom": 22.57, "magnetic_order": "none", "list_of_orders": [{"order": "parallel spins (0.4 μB on Pa)", "energy_meV_per_magnetic_atom": -2.8}, {"order": "no moments", "energy_meV_per_magnetic_atom": 0}], "formation_energy_with_spin_orbit_eV_per_atom": -1.932, "band_gap_with_spin_orbit_eV": 0.0, "states_at_fermi_level_with_spin_orbit_per_eV_per_atom": 1.01, "dimensions_of_bonding": 3, "is_polar": false, "nearest_neighbours_Å": {"Pa–S": 2.77, "Th–S": 2.85}, "neighbours": {"Th": "6 S (3 at 2.85 and 3 at 2.87 Å), 3 Pa at 3.96 Å and 6 Th at 3.98 Å [ThS₆ octahedron]", "Pa": "6 S at 2.77 Å and 6 Th at 3.96 Å [PaS₆ octahedron]", "S1": "6 Th at 2.87 Å", "S2": "3 Pa at 2.77 Å and 3 Th at 2.85 Å"}, "shortest_distances_of_other_pairs_Å": {"Pa–Pa": 3.98}, "lowest_mixture_of_other_formulas": [{"formula": "ThS", "space_group": "Fm-3m", "share_of_atoms": 0.667, "formation_energy_eV_per_atom": -2.041, "structure_is_from": "the Materials Project"}, {"formula": "PaS", "space_group": "Fm-3m", "share_of_atoms": 0.333, "formation_energy_eV_per_atom": -1.733, "structure_is_by_analogy": true}], "energy_above_that_mixture_meV_per_atom": 6}, "structure": {"cell": {"a": 3.979, "c": 9.879}, "sites": [["Th", "2d", "1/3", "2/3", 0.326], ["Pa", "1a", 0, 0, 0], ["S", "1b", 0, 0, 0.5], ["S", "2d", "1/3", "2/3", 0.8439]], "relaxed_in": "r²SCAN", "before_relaxation": {"source": "a guess, made by putting other elements into another crystal's structure, and relaxing or resizing it with learned potentials", "space_group": "P-3m1", "cell": {"a": 3.971, "c": 9.895}, "sites": [["Th", "2d", "1/3", "2/3", 0.3258], ["Pa", "1a", 0, 0, 0], ["S", "1b", 0, 0, 0.5], ["S", "2d", "1/3", "2/3", 0.8451]]}}, "notes_on_the_results": {"notes": ["Through its 6 S, Th shares edges with 9 Th and 3 Pa, and corners with 3 Th (Th–S–Th 180°) and 3 Pa. Through its 6 S, Pa shares edges with 6 Th and 6 Pa, and corners with 6 Th.", "The relaxed crystal is itself among the listed phases, one built by analogy with a form of Ce₂ThS₃.", "This is the lowest state found from six collinear starts. The list's distances and energies, per Pa, are from rougher runs with fewer k-points, on the structure to which parallel spins first relaxed. With the two compared states relaxed and with the full k-points, none of them keeps its moments."]}, "run_times": {"relaxation_and_ground_state": ["The learned potential PET-MAD, first guess at the structure, which DFT may not use (6 atoms): 11 s on 4 vCPUs (AMD EPYC).", "r²SCAN single point, 11 runs: from 7 s (6 atoms, 243 k-points, light settings) to 32 s (6 atoms, 735 k-points, spin-polarised) on 4 vCPUs (Intel Xeon), summing to 3.2 min.", "r²SCAN single point, 2 runs (12 atoms, 200 k-points, spin-polarised, light settings): 31 s each on 16 vCPUs (Intel Xeon).", "r²SCAN relaxation, 3 runs (6 atoms): from 16 s to 36 s (both of those: 400 k-points, spin-polarised, 11 steps) on 16 vCPUs (Intel Xeon), summing to 72 s.", "r²SCAN single point with band energies (6 atoms, 400 k-points, bands at 235 k-points): 22 s on 4 vCPUs (Intel Xeon).", "r²SCAN single point with density of states (6 atoms, 144 k-points, 1,152-point k-mesh for the density of states): 15 s on 4 vCPUs (Intel Xeon).", "r²SCAN+SOC single point with density of states (6 atoms, 144 k-points, 1,152-point k-mesh for the density of states): 14 s on 16 vCPUs (Intel Xeon).", "Together these used 55 vCPU-minutes."]}}